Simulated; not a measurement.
{"formula": "HfZrCN", "space_group": "R3m", "property": "optical response and colour of a metal", "method": {"name": "r²SCAN", "program": "dft", "known_error": "In our tests on 21 metals, its reflectance near 633 nm missed the measured one by 4 percentage points in the median, but by 19 to 28 in copper, TiN and AuAl₂, and in an earlier test by 38 in VN."}, "notes": ["The spectrum is that of independent particles, without local fields or spin–orbit coupling. The free electrons' damping isn't calculated, but taken as 0.1 eV. The transitions between bands are smeared by 0.1 eV, and their lifetimes, which would smooth peaks and dips, are left out.", "A reflectance is a flat surface's at normal incidence, and the colour is that of its mirror reflection in daylight. They and ε are means over polarisations. The film is free-standing and has that mean ε, and the sunlight is AM1.5G. The sphere is far smaller than the wavelength, and a value for a range is a mean over photon energy. The dip is the lowest clear local minimum from 390 to 750 nm, and its place is only rough.", "The lowest plasmon is taken as the first energy at which ε₁ rises through zero with an ε₂ under 2, or under 5 if that zero is sharp. The strongest peak of energy loss can lie far higher. Over 8 eV ε₁ often grazes zero, so the plasmon can be many eV wide, and another zero could have counted. Its energy hasn't been tested against measurement."], "structure": {"cell": {"a": 3.264, "c": 16.015}, "sites": [["Hf", "3a", 0, 0, 0], ["Zr", "3a", 0, 0, 0.4977], ["C", "3a", 0, 0, 0.7473], ["N", "3a", 0, 0, 0.2506]], "relaxed_in": "r²SCAN", "starting_structure": "a calculated one from the Materials Project"}, "values": {"unscreened_plasma_energy_of_free_electrons_eV": 6.68, "least_unscreened_plasma_energy_over_polarisations_eV": 6.45, "polarisation_of_plasmon_and_onset": "none, as they are those of the mean ε", "lowest_plasmon_eV": 17.0, "interband_onset_eV": null, "reflectance_percent": {"450 nm": 20, "550 nm": 21, "633 nm": 47, "650 nm": 52}, "permittivity_at_633_nm": {"ε1": -2.4, "ε2": 3.6}, "dip_in_reflectance": {"wavelength_nm": 500, "reflectance_percent": 16}, "interband_ε2": {"0.5 eV": 2.9, "0.75 eV": 1.1, "1 eV": 4.5, "1.25 eV": 2.3, "1.5 eV": 2.4, "2 eV": 3.0, "3 eV": 4.8, "5 eV": 7.7}, "plasmonic_quality_−ε1/ε2_at_633_nm": 0.67, "colour_CIELAB": {"L*": 58, "a*": 24, "b*": 11, "C*": 26}, "sunlight_absorbed_by_an_opaque_piece_percent": 40, "daylight_through_a_10_nm_film_percent": 70, "width_of_hyperbolic_range_eV": 0.0, "absorption_of_a_small_sphere_in_water_um2_per_um3": {"400 to 700 nm": 27, "700 to 1350 nm": 10}, "mean_interband_ε2_from_800_to_2500_nm": 2.5}, "ground_state": {"method": "r²SCAN", "program": "dft", "energy_above_hull_meV_per_atom": 8, "magnetic_order": "none"}, "notes_on_the_results": {"notes": ["The free electrons' plasma energy is 6.68 eV (6.8 across c and 6.4 along c). The mean ε₁ first rises through zero at 2.19 eV, but with an ε₂ of 3.3 that is too damped to count as a plasmon. With such a loss a zero counts only if its width is under a fifth of its energy, and this one's width is 0.69 eV. The lowest zero that is sharp, or has little loss, is the plasmon at 17.00 eV.", "Up to 8 eV, the mean ε₂ of the transitions between bands has local peaks of 4.5 at 1.0 eV and 9.9 at 5.9 eV. It is already over 1 at 0.3 eV, the lowest energy that is looked at, so no onset is given. A clear window, in which it stays under 1 just above the plasmon, is looked for only where the plasmon lies under 5 eV.", "At 633 nm, depending on the polarisation, it reflects 49% across c and 42% along c, a contrast of 8 points by the unrounded values.", "Between 0.5 and 5 eV, a small sphere of it in water absorbs with its most prominent peak at 1.92 eV, where its cross-section for each volume is 55 μm² per μm³ and ε is −3.2 + 3.4i for the polarisation that absorbs most. The sphere's plasmon needs ε₁ near −3.5 and a small ε₂.", "From 7.81 eV to 8 eV, the highest that is looked at, ε₁ is negative for one polarisation and positive for another. But to count as hyperbolic it has to be larger in size than ε₂ in both, and no such range is 0.05 eV wide. Within that stretch it comes nearest at 7.91 eV, where ε is −0.84 + 8.4i across c and 0.71 + 7.4i along c."]}, "run_times": {"this_property": ["r²SCAN single point with independent-particle optics (4 atoms, 1,323 k-points, 27 empty bands, k·p interpolation between the k-points): 12 min on 4 vCPUs (AMD EPYC)."]}}